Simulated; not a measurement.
{"property": "adsorption energy", "adsorbate": "HfCp(NMe2)3", "adsorbate_name": "(cyclopentadienyl)tris(dimethylamido)hafnium", "adsorbate_formula": "C11H23HfN3", "surface": "bare monoclinic ZrO₂(-111)", "series": ["Adsorption of compounds of Hf on bare monoclinic ZrO₂(-111), changing the ligands", "Adsorption of HfCp(NMe2)3 on bare oxides, changing the oxide", "Adsorption of HfCp(NMe2)3 on monoclinic ZrO₂(-111), changing how the surface is ended"], "definition": "The energy of the slab with one adsorbate, less those of the relaxed clean slab and the free adsorbate, so that a negative one means binding. It has no zero-point, thermal or spin–orbit term.", "method": "Plane-wave PAW DFT, with a dipole correction and Gaussian smearing of 0.01 eV, extrapolated to none. r²SCAN+rVV10 relaxed the slabs at a cutoff of 570 eV with the Γ point. rev-vdW-DF2, RPBE-D3, HSE06-D3 and ωB97M-V are self-consistent single points on those structures, at 510 eV (570 for ωB97M-V). D3 is the dftd3 library's, with zero damping for RPBE and Becke–Johnson damping for HSE06. The free adsorbate is in a box, at Γ, relaxed from a conformer that the learned potential OrbMol chose. The DFT code's cutoffs are the middle of a smooth edge, and its single points have its search for lower electronic states. The slab's runs have no spin, and that with the adsorbate was tested for a magnetic state.", "slab": "The slab was cut from the bulk crystal, with 3 trilayers, of which the lowest is held. Its back is bare and relaxed. Its cell has 72 O and 36 Zr, and one adsorbate on one side, which is 0.75 per nm².", "search": "The learned potential PET-MAD with D3 and another learned potential proposed poses from 240 starts and 48 further moves. DFT took a few steps in 14 trials, and went on to relax 2. The search was for the whole molecule, and didn't look for its reactions, whose products may lie much lower. A further search with PET-MAD, from 80 more starts, let the molecule's ligands slip on its metal, and DFT's trials include its best whole poses. Starts were put in contact, so a barrier may lie between the gas and a structure here.", "known_errors": "Against 25 measured energies of small molecules on bare MgO, TiO₂ and ZnO, r²SCAN+rVV10 passed our check. It missed them by 0.12 eV on average (20% of their mean), always binding too strongly, and changes between like cases by 0.08 eV (23%). The other methods' errors in the energies were 9% in rev-vdW-DF2, 17% in RPBE-D3, 24% in HSE06-D3 and 19% in ωB97M-V. None of those adsorbates had Hf, so this case counts as unchecked. In 76 adsorptions of molecules on silicon and, less often, its oxide and nitride, mostly weak ones, the mean differences from our values corrected to CCSD(T) were 8% (0.05 eV) for r²SCAN+rVV10, 10% for rev-vdW-DF2, 12% for ωB97M-V, 15% for RPBE-D3 and 17% for HSE06-D3. In 70 random cases, two searches that were at least as thorough as this one differed by over 0.05 eV in five (by up to 1.2 eV, or about 50%), and in a sixth only one of them found a minimum with the molecule whole. So a lower structure is missed in a few per cent or more. In 25 cases, 1.3 to 2 times the area moved the energy by 0.02 eV on average (1%), and 0.19 at most. In 27 cases on nine crystalline faces, a slab half as thick again moved it by 0.01 eV on average (1%) and 0.08 at most, but on rutile TiO₂(110) the thickness moved it by up to 0.3 eV (12%).", "adsorption_energy_eV": {"r²SCAN+rVV10": -2.69, "rev-vdW-DF2": -2.08, "RPBE-D3": -1.9, "HSE06-D3": -2.97, "ωB97M-V": -3.09}, "agreement": "The 5 functionals agree on the sign. They span 1.19 eV, or 44% of r²SCAN+rVV10's value.", "log10_of_the_desorption_rate_per_s": {"about": "Only an estimate, which takes the binding energy for the barrier. Its prefactor of 1e16 per second is assumed, and could be off by two or three powers of ten. Each 0.1 eV of error in the energy is about another, and r²SCAN+rVV10 mostly binds too strongly, so the true rate is probably higher, and may lie outside the range. A reaction may come first.", "150 °C": {"r²SCAN+rVV10": -16, "range_over_the_functionals": [-21, -7]}, "300 °C": {"r²SCAN+rVV10": -8, "range_over_the_functionals": [-11, -1]}}, "in_r²SCAN+rVV10": {"geometry": {"about": "A bond here is a distance within 0.4 Å of the sum of two covalent radii, or 0.3 Å with H.", "binding": "Its Hf is bonded to 2 O of the surface; 2 of its N are each bonded to 1 Zr of the surface; 1 of its H is bonded to 1 Zr of the surface; 1 of its C is bonded to 1 Zr of the surface.", "bonds_to_the_surface": {"adsorbate Hf (which had bonds to 5 C and 3 N) to surface O (which had bonds to 2 Zr)": {"ang": [2.17], "bond_index_ICOBI": [0.56]}, "adsorbate N (which had bonds to 2 C and 1 Hf) to surface Zr (which had bonds to 6 O)": {"ang": [2.33, 2.37], "bond_index_ICOBI": [0.44, 0.44]}, "adsorbate Hf (which had bonds to 5 C and 3 N) to surface O (which had bonds to 3 Zr)": {"ang": [2.4], "bond_index_ICOBI": [0.37]}, "adsorbate H (which had bonds to 1 C) to surface Zr (which had bonds to 6 O)": {"ang": [2.34], "bond_index_ICOBI": [0.04]}, "adsorbate C (which had bonds to 3 H and 1 N) to surface Zr (which had bonds to 6 O)": {"ang": [2.88], "bond_index_ICOBI": [0.08]}}, "height_of_its_lowest_N_over_the_outermost_O_ang": 1.08, "its_most_changed_bonds_free_and_adsorbed_ang": {"Hf–N": [[2.047, 2.37], [2.036, 2.285], [2.042, 2.125]], "Hf–C": [[2.559, 2.62], [2.554, 2.612], [2.512, 2.567], [2.537, 2.592]], "C–N": [[1.447, 1.473], [1.447, 1.469], [1.447, 1.463], [1.445, 1.456]]}, "largest_move_in_the_slab_but_for_H_ang": {"O": 0.32}, "shortest_distance_to_its_periodic_images_ang": 3.95}, "parts_of_the_energy_eV": {"straining_the_slab": 1.55, "straining_the_adsorbate": 3.54, "between_its_periodic_images_without_the_slab": -0.01, "joining_the_two_in_those_shapes": -7.77}, "rVV10's_term_within_the_whole_eV": -1.21, "bader_charges_e": {"net_on_the_adsorbate's_atoms": 0.09, "at_its_closest_bonds_before_and_after": {"surface O (which had bonds to 2 Zr)": [-1.21, -1.32], "adsorbate N (which had bonds to 2 C and 1 Hf)": [-1.25, -1.25], "adsorbate Hf (which had bonds to 5 C and 3 N)": [2.35, 2.48], "surface O (which had bonds to 3 Zr)": [-1.36, -1.38]}}, "dipole_of_the_free_adsorbate_debye": 0.21, "shift_of_the_vacuum_level_on_adsorption_eV": -0.58, "other_relaxed_structures": [{"binding": "Its Hf is bonded to 1 O of the surface; 3 of its N are each bonded to 1 Zr of the surface.", "closest_bonds": ["adsorbate Hf (which had bonds to 5 C and 3 N) to surface O (which had bonds to 3 Zr), 2.10 Å", "adsorbate N (which had bonds to 2 C and 1 Hf) to surface Zr (which had bonds to 6 O), 2.44 Å"], "energy_from_the_same_zero_eV": -2.52}], "structure": {"about": "In Å, from the slab's nearest atom, with z along the outward normal.", "cell_ang": [[11.97, 0.0, 0.0], [-4.981, 11.115, 0.0], [0.0, 0.0, 33.0]], "adsorbate": ["Hf -1.32 -0.65 1.60", "C -0.53 0.52 3.79", "C -1.03 -0.73 4.20", "C -0.19 -1.73 3.66", "C 0.83 -1.09 2.92", "C 0.63 0.30 3.01", "H -0.96 1.47 4.06", "H -1.88 -0.87 4.83", "H -0.29 -2.79 3.83", "H 1.65 -1.56 2.40", "H 1.24 1.04 2.54", "C -3.72 -1.89 3.37", "N -3.30 -1.15 2.18", "C -4.52 -0.94 1.42", "H -4.24 -1.24 4.10", "H -4.42 -2.69 3.10", "H -2.89 -2.37 3.88", "H -4.48 -0.01 0.84", "H -4.78 -1.80 0.77", "H -5.39 -0.80 2.07", "C 0.30 -3.43 1.06", "N -1.06 -2.93 0.98", "C -1.86 -3.88 1.77", "H 1.02 -2.74 0.60", "H 0.64 -3.57 2.09", "H 0.38 -4.45 0.62", "H -1.58 -3.87 2.83", "H -2.92 -3.68 1.69", "H -1.68 -4.91 1.42", "C -0.82 2.60 1.66", "N -1.79 1.56 1.29", "C -3.08 2.04 1.81", "H -1.09 3.56 1.19", "H -0.81 2.79 2.73", "H 0.18 2.34 1.33", "H -3.93 1.57 1.32", "H -3.20 3.11 1.64", "H -3.17 1.84 2.89"], "nearest_atoms_of_the_slab": ["O 0.00 0.00 0.00", "O -0.83 -4.64 -1.33", "Zr -1.51 1.26 -1.00", "Zr -4.51 -0.36 -1.47", "O -6.21 -3.44 -0.14", "Zr -2.00 -2.85 -1.19", "O -2.52 -0.70 -0.48", "Zr 1.12 -4.04 -1.63", "O -0.03 -2.25 -1.56", "O -3.26 -4.44 -0.61", "O -2.58 3.15 -0.75", "O -0.11 2.80 -1.12", "O -6.47 -0.88 -1.11", "O -5.65 1.45 -1.21", "Zr -1.36 4.66 -1.35", "Zr -2.11 -6.27 -1.08", "O -4.03 -2.32 -1.99", "O -0.55 -7.10 -0.16", "O 3.03 -4.46 -0.72", "Zr 1.18 -0.59 -1.60", "O 3.05 -0.65 -0.56", "O 2.37 -2.45 -2.29", "Zr -4.49 3.15 -1.61", "O 1.54 -6.02 -2.16", "O 0.69 5.16 -1.25", "Zr -5.11 -4.28 -1.58", "O -3.29 1.19 -2.22", "Zr 1.81 3.35 -1.59"]}}, "orbital_levels_from_the_vacuum_eV": {"about": "A thin slab's edges differ from a thick crystal's, and may be those of either face. An empty level within 1.2 eV of the vacuum is left out.", "r²SCAN+rVV10": {"clean_slab_over_the_whole_zone": {"highest_filled": -6.85, "lowest_empty": -2.74}, "free_adsorbate": {"highest_filled": -4.55}, "with_the_adsorbate_on_the_mesh": {"highest_filled": -4.91, "lowest_empty": -2.17, "shares_of_those_on_the_adsorbate": [0.96, 0.02]}}, "HSE06": {"clean_slab_over_the_whole_zone": {"highest_filled": -7.54, "lowest_empty": -2.34}, "free_adsorbate": {"highest_filled": -5.15}, "with_the_adsorbate_on_the_mesh": {"highest_filled": -5.44, "lowest_empty": -1.8, "shares_of_those_on_the_adsorbate": [0.96, 0.02]}}}, "runs_below": "They are those on the slab with its adsorbate, and any that ran out of memory. The references' had like inputs, and are left out with their warnings. The first steps were stopped after six on purpose, which the DFT code can call a failure.", "run_times": ["run in the DFT code that needed more memory, 3 runs: 83 to 271 s each on 8 vCPUs (AMD EPYC).", "relaxations with a learned potential, and not DFT (146 atoms): 62 s on one shared H100.", "search for poses with the learned potential PET-MAD-S 1.6.0 and D3, 2 runs (146 atoms): 2,390 to 2,719 s each on 16 vCPUs (AMD EPYC).", "r²SCAN+rVV10 first steps from several poses in the DFT code, 4 runs (146 atoms): 332 to 720 s each on 8 vCPUs (AMD EPYC).", "r²SCAN+rVV10 relaxation, 2 runs (146 atoms): 283 to 532 s each on 8 vCPUs (AMD EPYC).", "r²SCAN+rVV10 single point, 2 runs (146 atoms): 185 to 277 s each on 16 vCPUs (AMD EPYC).", "rev-vdW-DF2 and RPBE single points (146 atoms): 80 s on 8 vCPUs (AMD EPYC).", "HSE06 single point (146 atoms): 17 s on one H200.", "ωB97M-V single point (146 atoms): 40 s on one H200."]}